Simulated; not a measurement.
{"material": "amorphous SiO₂/largely crystalline HfO₂ with an oxide layer of 75% Sc and 25% Y", "family": "dipole layers between amorphous silica and largely crystalline hafnia", "design": {"dopant": "Y", "codopant": "Sc", "share": 75}, "added_cations_1e14_per_cm2": {"Sc": 5.44, "Y": 1.81}, "method": "Learned potentials made this structure. NEP89 quenched the two films, and PET-MAD relaxed them, and then, with every mass set to 25 u, melted the middle of the stack at 5000 K, held it at 3200 K for 4.5 ps, cooled it to 1400 K in 9 ps and then to 100 K, and relaxed it. r²SCAN at 500 eV (PAW, Γ point, dipole correction) then relaxed it for up to 12 steps, towards 0.12 eV/Å. Atoms tagged 0 stayed where the potentials put them, and those tagged 2 moved as one body. The undoped stacks' and crystalline oxides' values were calculated beforehand in the DFT code, with the same PAW files. A threshold shift is the vacuum step of a blank, which is the same stack with a layer of HfO₂, less this stack's.", "check_against_measurements": "This method missed its check: for six elements, differences between mean shifts were 0.32 V off, where 0.25 was allowed and predicting no change gives 0.44. That supports a large change's direction, and not its size. The other quantities are unchecked. Measured with Sc alone, in other stacks: −0.05 V for a whole film of its oxide, with fixed charge taken out (Adachi et al., ECS Transactions 11(4), 157, 2007). Measured with Y alone, in other stacks: −0.14 V for 0.1 nm of its oxide, and −0.22 V for 0.7 nm (Zheng et al., IEEE Transactions on Electron Devices, 2022).", "limits": "There is no silicon channel, gate metal or fixed charge, and the layer was put at the interface by hand. The potentials have no explicit long-range electrostatics. PET-MAD's energies favour large dipoles more than r²SCAN's do, so it probably exaggerates differences between layers. The slab's free faces can set its gap. The melt's height is fixed by an assumed volume for each oxide, which the added thickness mostly repeats.", "note": "This is one small glass. Its step scatters from glass to glass by 0.6 to 1.2 V, depending on the layer, so only the mean of many is a prediction. A state's shares are as the DFT code divides it among the atoms, and another division would give other shares.", "zero_of_the_shifts": "The blank only adds HfO₂ to HfO₂, which should shift nothing, yet its vacuum step lies 0.26 ± 0.05 V from that of the stack with no layer, for an unknown cause. So the zero of these shifts is unsure by about that much, and those from the blank were mostly more negative than the measured ones. This layer's mean shift is negative from the blank and positive from the stack with no layer, so the calculation doesn't show which way it moves a threshold.", "threshold_shift_of_all_cells_V": {"mean": -0.136, "standard_error": 0.066, "cells": 128, "mean_from_the_stack_with_no_layer": 0.129}, "r2SCAN": {"vacuum_step_hafnia_less_silica_eV": -0.972, "slab_gap_eV": 3.803, "highest_filled_state_shares": {"O": 0.94, "Si": 0.0, "Hf": 0.05, "Sc": 0.0, "Y": 0.01}, "lowest_empty_state_shares": {"O": 0.28, "Si": 0.01, "Hf": 0.15, "Sc": 0.55, "Y": 0.01}, "threshold_shift_V": 0.224, "largest_force_left_eV_per_angstrom": 0.111, "dopants": {"Sc": {"effective_coordination_number": 4.84, "oxygen_bond_angstrom": 2.095, "share_of_its_oxygens_on_Si": 0.33, "share_of_its_oxygens_on_Hf": 0.62}, "Y": {"effective_coordination_number": 4.83, "oxygen_bond_angstrom": 2.244, "share_of_its_oxygens_on_Si": 0.0, "share_of_its_oxygens_on_Hf": 1.0}}, "Si_O_Si_bridges": 43, "oxygens_on_one_Si": 10, "O_O_bonds": 0}, "structure_from_the_learned_potentials": {"cell_angstrom": [10.5, 10.5, 29.0], "elements": "O Si Si O Si Si O O O O O O O O Si Si O Si O O Si O Si O O O O O O O O O Si Si Si Si O Si O O O O O O O O O Si Si Si O O Si O Si Si Si O O Si O Si O O O O O O O O Si O O O O Hf O Hf Hf O O Hf O O Hf O O O O O O O O O Hf O O O O Hf Hf O Hf Hf Hf O O Hf O Hf O O Hf Hf Hf O Hf O Hf Hf O Hf O O O O O O O O O O O O Hf O O Hf O O Hf Hf O O O O O Sc O O Sc O O O Sc O Y Sc Y O O Sc O Sc", "tags": "00111101010010011110101010000111100000111001111110000100010111100000100121211221211121122222111212121221122221222221121211111112212111122221121211111111111111111111", "positions_angstrom": [[3.792, 8.636, 7.823], [7.759, 6.128, 6.09], [8.618, 1.082, 8.885], [7.577, 8.59, 11.578], [10.296, 8.848, 8.973], [1.565, 10.036, 11.147], [2.529, 9.743, 5.893], [3.874, 5.22, 9.965], [0.84, 8.974, 7.697], [9.616, 7.399, 9.06], [9.82, 1.981, 8.225], [0.315, 0.647, 6.205], [0.611, 8.98, 10.376], [5.934, 2.507, 5.799], [5.158, 8.145, 8.564], [9.082, 1.252, 15.023], [0.034, 4.645, 15.046], [3.154, 1.152, 9.256], [3.235, 4.106, 12.276], [5.305, 6.587, 8.181], [8.966, 4.459, 11.489], [7.894, 6.068, 7.701], [3.902, 5.458, 11.568], [7.062, 10.428, 5.753], [5.603, 2.807, 10.54], [6.581, 5.103, 5.641], [7.075, 1.338, 7.951], [5.059, 8.904, 5.516], [7.426, 7.683, 5.68], [5.274, 8.207, 10.159], [5.284, 9.244, 12.589], [5.948, 0.092, 10.436], [6.062, 3.624, 11.895], [0.003, 4.905, 6.228], [1.467, 10.311, 6.978], [2.9, 5.617, 6.022], [6.392, 8.9, 7.821], [5.436, 4.038, 6.107], [5.658, 2.838, 13.223], [2.672, 6.005, 14.734], [7.792, 1.662, 10.106], [0.161, 3.307, 6.075], [8.515, 2.015, 5.902], [7.66, 3.716, 12.021], [9.627, 1.645, 13.519], [0.569, 0.82, 11.399], [2.707, 2.406, 10.265], [0.11, 2.051, 12.348], [6.06, 1.493, 9.631], [7.073, 1.446, 6.333], [10.377, 5.223, 7.827], [4.625, 1.343, 8.531], [3.629, 8.592, 6.187], [8.803, 5.064, 10.008], [6.535, 8.962, 6.182], [9.963, 1.967, 6.605], [4.356, 5.309, 8.446], [1.53, 2.604, 12.977], [9.2, 5.596, 5.507], [2.849, 2.583, 11.888], [2.867, 10.364, 10.233], [6.123, 9.158, 11.198], [9.157, 10.053, 8.87], [1.372, 5.433, 5.554], [4.016, 4.548, 5.435], [2.956, 5.472, 7.648], [5.168, 4.098, 7.722], [2.117, 0.875, 8.052], [10.111, 3.314, 11.465], [3.246, 7.139, 5.615], [9.157, 5.873, 8.68], [10.274, 1.638, 16.089], [4.268, 7.4, 23.565], [0.801, 9.235, 20.024], [0.771, 10.214, 23.52], [6.255, 1.868, 19.265], [10.33, 6.573, 18.738], [0.77, 3.594, 22.03], [4.271, 8.846, 22.042], [5.894, 10.438, 18.222], [6.023, 5.009, 21.548], [4.496, 6.181, 19.116], [7.99, 8.9, 19.906], [5.023, 8.02, 16.822], [4.27, 3.593, 22.032], [8.8, 10.171, 15.082], [4.867, 0.727, 15.006], [6.022, 10.259, 21.558], [0.77, 4.96, 23.505], [7.768, 10.213, 23.519], [7.772, 4.96, 23.505], [2.521, 5.008, 21.549], [7.431, 3.507, 19.881], [8.081, 1.088, 19.048], [2.527, 0.519, 19.549], [7.768, 2.156, 23.561], [1.802, 4.096, 16.876], [7.768, 7.4, 23.563], [5.578, 2.572, 17.434], [6.019, 6.256, 23.135], [3.938, 10.208, 13.518], [4.268, 2.154, 23.563], [0.77, 8.847, 22.045], [0.632, 2.44, 17.633], [3.193, 7.1, 16.305], [2.521, 2.479, 21.747], [9.52, 7.733, 21.753], [7.77, 8.847, 22.044], [9.519, 10.26, 21.563], [6.437, 8.627, 18.721], [6.019, 7.733, 21.752], [2.52, 10.26, 21.56], [9.519, 6.254, 23.135], [9.518, 1.012, 23.144], [2.52, 6.255, 23.135], [0.586, 1.286, 19.316], [9.476, 10.33, 19.436], [0.77, 2.156, 23.559], [5.829, 2.748, 15.151], [6.02, 1.008, 23.142], [10.048, 9.363, 17.72], [6.677, 6.42, 16.478], [7.61, 8.183, 17.074], [4.304, 1.335, 19.82], [2.644, 9.625, 18.136], [4.542, 5.546, 17.074], [6.518, 6.357, 18.615], [9.519, 2.481, 21.749], [4.274, 10.212, 23.517], [7.806, 2.22, 15.255], [4.271, 4.959, 23.505], [4.705, 8.12, 19.758], [2.725, 6.805, 18.321], [10.1, 3.924, 18.334], [1.045, 8.075, 18.415], [9.521, 5.008, 21.547], [6.018, 2.48, 21.748], [7.769, 3.595, 22.03], [2.521, 7.734, 21.753], [4.15, 4.23, 19.445], [3.778, 3.537, 17.525], [2.52, 1.01, 23.142], [10.44, 7.985, 13.751], [0.77, 7.4, 23.564], [8.551, 5.546, 16.822], [3.067, 6.698, 12.112], [6.575, 4.703, 15.283], [8.584, 4.952, 14.687], [3.174, 8.774, 14.954], [5.493, 5.169, 11.911], [8.71, 7.603, 12.918], [7.971, 7.004, 14.735], [3.84, 3.346, 15.455], [3.648, 1.334, 12.459], [2.062, 4.133, 14.703], [2.147, 9.479, 12.558], [8.566, 5.249, 19.226], [9.275, 8.53, 15.951], [4.317, 10.208, 16.82], [2.638, 1.837, 17.819], [9.158, 5.621, 12.61], [0.164, 5.457, 16.978], [1.042, 7.392, 16.429], [1.888, 7.632, 13.511]]}, "structure_after_r2SCAN": {"cell_angstrom": [10.5, 10.5, 29.0], "elements": "O Si Si O Si Si O O O O O O O O Si Si O Si O O Si O Si O O O O O O O O O Si Si Si Si O Si O O O O O O O O O Si Si Si O O Si O Si Si Si O O Si O Si O O O O O O O O Si O O O O Hf O Hf Hf O O Hf O O Hf O O O O O O O O O Hf O O O O Hf Hf O Hf Hf Hf O O Hf O Hf O O Hf Hf Hf O Hf O Hf Hf O Hf O O O O O O O O O O O O Hf O O Hf O O Hf Hf O O O O O Sc O O Sc O O O Sc O Y Sc Y O O Sc O Sc", "tags": "00111101010010011110101010000111100000111001111110000100010111100000100121211221211121122222111212121221122221222221121211111112212111122221121211111111111111111111", "positions_angstrom": [[3.792, 8.636, 7.823], [7.759, 6.128, 6.09], [8.658, 1.055, 8.897], [7.672, 8.609, 11.415], [10.307, 8.816, 8.968], [1.616, 9.95, 11.076], [2.529, 9.743, 5.893], [3.88, 5.179, 9.961], [0.84, 8.974, 7.697], [9.604, 7.379, 9.084], [9.82, 1.981, 8.225], [0.315, 0.647, 6.205], [0.652, 8.878, 10.346], [5.934, 2.507, 5.799], [5.158, 8.145, 8.564], [9.078, 1.114, 14.761], [0.105, 4.495, 14.73], [3.175, 1.116, 9.238], [3.222, 4.047, 12.26], [5.305, 6.587, 8.181], [9.062, 4.425, 11.373], [7.894, 6.068, 7.701], [3.905, 5.415, 11.562], [7.062, 10.428, 5.753], [5.76, 2.908, 10.371], [6.581, 5.103, 5.641], [7.075, 1.338, 7.951], [5.059, 8.904, 5.516], [7.426, 7.683, 5.68], [5.3, 8.208, 10.148], [5.41, 9.186, 12.543], [5.95, 0.111, 10.404], [6.149, 3.62, 11.803], [0.003, 4.905, 6.228], [1.467, 10.311, 6.978], [2.9, 5.617, 6.022], [6.392, 8.9, 7.821], [5.436, 4.038, 6.107], [5.727, 2.645, 12.979], [2.803, 5.888, 14.578], [7.846, 1.613, 10.12], [0.161, 3.307, 6.075], [8.515, 2.015, 5.902], [7.739, 3.855, 12.11], [9.582, 1.467, 13.24], [0.623, 0.748, 11.207], [2.74, 2.382, 10.218], [0.114, 1.952, 12.154], [6.097, 1.496, 9.572], [7.073, 1.446, 6.333], [10.377, 5.223, 7.827], [4.625, 1.343, 8.531], [3.629, 8.592, 6.187], [8.72, 4.965, 9.906], [6.535, 8.962, 6.182], [9.963, 1.967, 6.605], [4.356, 5.309, 8.446], [1.495, 2.522, 12.839], [9.2, 5.596, 5.507], [2.86, 2.515, 11.834], [2.922, 10.295, 10.177], [6.197, 9.169, 11.13], [9.182, 10.026, 8.851], [1.372, 5.433, 5.554], [4.016, 4.548, 5.435], [2.956, 5.472, 7.648], [5.168, 4.098, 7.722], [2.117, 0.875, 8.052], [10.11, 3.205, 11.265], [3.246, 7.139, 5.615], [9.157, 5.873, 8.68], [10.346, 1.416, 15.754], [4.348, 7.186, 23.181], [0.898, 9.059, 19.651], [0.851, 10.001, 23.136], [6.332, 1.622, 18.965], [10.372, 6.355, 18.398], [0.85, 3.381, 21.646], [4.351, 8.632, 21.659], [6.123, 10.211, 17.913], [6.102, 4.796, 21.164], [4.589, 5.907, 18.908], [8.086, 8.695, 19.544], [5.176, 7.861, 16.537], [4.349, 3.38, 21.648], [8.654, 10.072, 14.85], [4.947, 0.611, 14.822], [6.102, 10.046, 21.174], [0.849, 4.746, 23.121], [7.848, 10.0, 23.135], [7.852, 4.747, 23.121], [2.6, 4.794, 21.165], [7.498, 3.292, 19.524], [8.183, 0.922, 18.713], [2.524, 0.228, 19.174], [7.847, 1.942, 23.177], [1.862, 3.89, 16.608], [7.847, 7.187, 23.18], [5.608, 2.316, 17.136], [6.099, 6.042, 22.751], [3.98, 10.085, 13.399], [4.348, 1.94, 23.179], [0.85, 8.634, 21.661], [0.693, 2.232, 17.288], [3.342, 6.965, 16.15], [2.6, 2.266, 21.364], [9.6, 7.52, 21.369], [7.85, 8.633, 21.66], [9.598, 10.046, 21.179], [6.524, 8.366, 18.389], [6.099, 7.519, 21.368], [2.599, 10.047, 21.177], [9.599, 6.041, 22.751], [9.598, 0.799, 22.76], [2.599, 6.042, 22.751], [0.639, 1.097, 18.968], [9.541, 10.136, 19.07], [0.85, 1.942, 23.176], [5.892, 2.585, 14.92], [6.099, 0.795, 22.758], [10.151, 9.18, 17.369], [6.736, 6.244, 16.15], [7.753, 7.913, 16.795], [4.354, 0.95, 19.342], [2.712, 9.33, 17.768], [4.601, 5.349, 16.871], [6.584, 6.123, 18.322], [9.599, 2.267, 21.365], [4.354, 9.998, 23.133], [7.906, 2.2, 15.029], [4.351, 4.746, 23.121], [4.765, 7.894, 19.421], [2.796, 6.564, 18.111], [10.142, 3.704, 17.971], [1.101, 7.833, 18.082], [9.6, 4.794, 21.164], [6.098, 2.267, 21.365], [7.848, 3.382, 21.646], [2.6, 7.52, 21.369], [4.249, 3.913, 19.191], [3.816, 3.31, 17.242], [2.6, 0.797, 22.759], [10.4, 7.991, 13.729], [0.85, 7.187, 23.18], [8.606, 5.313, 16.464], [3.066, 6.663, 12.069], [6.577, 4.541, 14.995], [8.608, 4.746, 14.394], [3.246, 8.674, 14.794], [5.49, 5.122, 11.91], [8.771, 7.528, 12.713], [7.945, 6.8, 14.398], [3.92, 3.218, 15.195], [3.622, 1.252, 12.4], [2.164, 4.035, 14.447], [2.146, 9.396, 12.496], [8.616, 5.026, 18.856], [9.34, 8.428, 15.625], [4.425, 10.165, 16.668], [2.696, 1.572, 17.433], [9.45, 5.622, 12.374], [0.217, 5.244, 16.644], [1.167, 7.19, 16.12], [1.877, 7.561, 13.528]]}, "run_times": ["melt and quench of 2 cells with the learned potential PET-MAD, 64 runs (164 atoms): 3,015 to 5,520 s each on 4 vCPUs (AMD EPYC, Intel Xeon).", "r²SCAN relaxation, 128 runs (164 atoms): 101 to 997 s each on 16 vCPUs (AMD EPYC, Intel Xeon).", "HSE06 single point, 4 runs (164 atoms): 421 to 898 s each on 16 vCPUs (AMD EPYC, Intel Xeon)."]}